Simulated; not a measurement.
{"formula": "K2BaSb2O7", "space_group": "I4/mmm", "property": "effective masses", "method": {"name": "r²SCAN without spin–orbit coupling or phonons, as the bare bands' conductivity masses, averaged over each edge's carriers at 300 K", "program": "The DFT code and BoltzTraP2 26.3.1"}, "notes": ["A carrier's mass is the harmonic mean over directions.", "The distance to the next band is the least at one k-point, among the states within 0.1 eV of the edge.", "Coordinates of k are in the reciprocal axes of the conventional cell."], "caution": "Some of these results are doubtful; see the notes after them.", "values": {"electron_mass_mₑ": 0.41, "electron_masses_by_direction_mₑ": {"in the ab plane": 0.32, "along c": 0.95}, "electron_density_of_states_mass_mₑ": 0.43, "effective_density_of_conduction_states_at_300_K_per_cm3": 7.2e+18, "conduction_bottom_at": "Γ", "distance_to_the_next_conduction_band_eV": 2.47, "hole_mass_mₑ": 3.8, "hole_masses_by_direction_mₑ": {"in the ab plane": 3.3, "along c": 5.6}, "hole_density_of_states_mass_mₑ": 4.6, "effective_density_of_valence_states_at_300_K_per_cm3": 2.5e+20, "valence_top_at": "zone-boundary point k = (0.5, 0.5, 0)", "distance_to_the_next_valence_band_eV": 0.0}, "structure": {"cell": {"a": 4.027, "c": 21.717}, "sites": [["K", "4e", 0, 0, 0.1942], ["Ba", "2a", 0, 0, 0], ["Sb", "4e", 0, 0, 0.4028], ["O", "2b", 0, 0, 0.5], ["O", "4e", 0, 0, 0.3163], ["O", "8g", 0, 0.5, 0.0882]], "relaxed_in": "r²SCAN", "starting_structure": "a calculated one, made by putting other elements into a structure from the Materials Project or the Crystallography Open Database and relaxing it with the learned potential PET-OMat"}, "ground_state": {"method": "r²SCAN", "program": "dft", "energy_above_hull_meV_per_atom": 44, "magnetic_order": "none"}, "notes_on_the_results": {"notes": ["The gap of these bands, 0.83 eV, is well under HSE06's with spin–orbit coupling, 1.73, so their edges may be other states than the real ones, or have other shapes.", "The remaining notes are on the crystal's structure and ground state.", "At its size, the gap in r²SCAN is typically 20 to 40% too narrow, by our tests, and can be under half the real one."], "on_the_method": {"known_error": "We have no test on bands as narrow as its holes', whose masses depend strongly on the functional, and whose real carriers often hop as small polarons."}}, "run_times": {"this_property": ["r²SCAN single point with band energies, 2 runs (12 atoms, 128 k-points): 13 s (bands at 40 k-points) and 13 s (bands at 54 k-points) on 4 vCPUs (Intel Xeon).", "r²SCAN single point with band energies, 4 runs (12 atoms, 128 k-points): from 9 s (bands at 135 k-points) to 34 s (bands at 146 k-points) on 16 vCPUs, summing to 68 s.", "BoltzTraP2, band interpolation and Boltzmann transport (12 atoms, 7 bands, 335 irreducible k-points): 13 s on 4 vCPUs (Intel Xeon).", "Together these used 21 vCPU-minutes."]}}